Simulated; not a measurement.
{"formula": "Ca5Al2Bi6", "space_group": "Pbam", "property": "orbital make-up of the electronic states", "method": {"name": "r²SCAN+rVV10, with Löwdin's projections of the states", "program": "our DFT code", "known_error": "In our tests on 61 crystals, our DFT code and VASP agreed within 0.05 eV on a centre and 1 point on a share nine times in ten, but another choice of orbitals often changes a share by 10 to 60% of itself, and typically moves a centre by 0.1 eV, or by 0.3 for an early metal's d and 0.7 for a metal's p."}, "notes": ["Our DFT code projects the states on free atoms' orbitals, made orthogonal by Löwdin's method, and our own script averages over energy, so counts and shares are approximate.", "A shell's centre is the mean energy of the middle 80% of its filled states, over all its element's atoms, and its marks are the means around their 10% and 90% points. Its count includes its share of the bonds, so a formally empty shell has one too.", "Energies are from the valence-band top, and states are counted down to −17 eV. A shell may have gaps between its marks, so its centre is a mean and needn't be a level. Weight in a distant band can pull a mark far out, and the centre too.", "The shares of the highest filled and the lowest empty state are means over any states that are degenerate with them. Those within 0.3 eV can differ, since a flatter band nearby can outweigh that state.", "The rest of the states lies in shells that aren't named, such as most elements' outer s, or in no orbital, as between the atoms. Most metals' empty p shells aren't projected on, so their neighbours' counts and shares take in part of that weight.", "The empty d shell of Ca is projected on for the shares, and not for the counts.", "The d shell of Ca is wide enough to take in part of the neighbours' states, so its weight in the filled states can be too high.", "These states are calculated without spin–orbit coupling, which would split Bi 6p, and could mix or swap the make-up of the band edges.", "The remaining notes are on the crystal's structure and ground state.", "A crystal with this formula and space group has been made, but this one began from another, predicted structure, and needn't have the same arrangement of atoms.", "Without spin–orbit coupling, the gap in r²SCAN+rVV10 of a compound of Pb, Bi or Po can be far wider than the real one, as it is in PbTe and Bi₂Te₃.", "With spin–orbit coupling a gap in r²SCAN+rVV10 is usually too narrow, so it needn't be nearer the real one than the gap without."], "values": {"filled_shells": {"Al 3p": {"electrons_per_atom": 2.1, "centre_eV": null, "lower_mark_eV": null, "upper_mark_eV": -1.6}, "Bi 6s": {"electrons_per_atom": 1.7, "centre_eV": -10.89, "lower_mark_eV": -11.9, "upper_mark_eV": -8.1}, "Bi 6p": {"electrons_per_atom": 4.2, "centre_eV": -2.25, "lower_mark_eV": -4.4, "upper_mark_eV": -0.9}}, "shares_within_0.3_eV_of_the_valence_band_top_percent": {"Bi 6p": 80, "Ca 3d": 15, "Al 3p": 2, "the rest": 3}, "shares_within_0.3_eV_of_the_conduction_band_bottom_percent": {"Bi 6p": 47, "Ca 3d": 28, "Al 3p": 9, "Bi 6s": 5, "the rest": 11}, "shares_of_the_highest_filled_state_percent": {"Bi 6p": 87, "Ca 3d": 9, "Al 3p": 2, "the rest": 2}, "shares_of_the_lowest_empty_state_percent": {"Bi 6p": 40, "Ca 3d": 31, "Al 3p": 7, "Bi 6s": 7, "the rest": 15}}, "structure": {"cell": {"a": 12.174, "b": 14.298, "c": 4.57}, "sites": [["Ca", "2a", 0, 0, 0], ["Ca", "4g", 0.0919, 0.2454, 0], ["Ca", "4g", 0.1698, 0.5186, 0], ["Al", "4h", 0.1674, 0.7119, 0.5], ["Bi", "4g", 0.1634, 0.8248, 0], ["Bi", "4h", 0.0313, 0.3973, 0.5], ["Bi", "4h", 0.155, 0.0917, 0.5]], "relaxed_in": "r²SCAN+rVV10", "starting_structure": "a calculated one from the Alexandria database"}, "ground_state": {"method": "r²SCAN+rVV10", "program": "our DFT code", "energy_above_hull_meV_per_atom": 0, "magnetic_order": "none"}, "notes_on_the_results": {"notes": ["Part of Al 3p lies far down, among the s bands, which pull its lower mark down to −10.9 eV, and can pull its centre too, which comes out at −4.01 eV, so neither is given as a value.", "The remaining notes are on the crystal's structure and ground state.", "Spin–orbit coupling takes the ground state's density of states at the Fermi level from 0.00 to 0.04 per eV per atom."]}, "run_times": {"this_property": ["Our DFT code, r²SCAN+rVV10 single point with density of states, 2 runs (26 atoms, 63 k-points, 240-point k-mesh for the density of states): 2.1 to 3.8 min each on 16 vCPUs (Intel Xeon).", "Of these, the runs added for the analysis of the shells (methods run: r²SCAN+rVV10) used 60 vCPU-minutes.", "Of these, the runs added for the analysis of the band edges (methods run: r²SCAN+rVV10) used 33 vCPU-minutes.", "A calculation may also rest on runs that weren't added for it."]}}